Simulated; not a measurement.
{"formula": "PdTeCl2", "space_group": "P-1", "property": "spin–orbit splittings at the band edges", "method": {"name": "r²SCAN with spin–orbit coupling", "program": "dft", "known_error": "In our tests on 11 semiconductors with no atom heavier than tellurium, r²SCAN's split-off energies were typically 5% under the measured ones (in Carrier and Wei, arXiv:cond-mat/0403409), while its gaps are usually too narrow, and its spin splittings have had only one test against measurement (Sakano et al., arXiv:1205.3005)."}, "notes": ["The bands, and so the gap, were made self-consistent with spin–orbit coupling, with no atom moved.", "The crystal has an inversion, which with time reversal keeps every level twofold, so no band's spins are split.", "Coordinates of k are in the reciprocal axes of the conventional cell.", "The remaining notes are on the crystal's structure and ground state.", "In our tests on compounds of Rh, Ir, Pd, Pt or Au with oxygen or a halogen, the gap in r²SCAN+rVV10 was typically 30 to 50% narrower than HSE06's, which may itself be too wide."], "caution": "The crystal's structure or ground state is in some doubt; see the notes after the results.", "structure": {"cell": {"a": 3.99, "b": 6.665, "c": 7.781, "alpha": 70.73, "beta": 84.05, "gamma": 85.05}, "sites": [["Pd", "2i", 0.23, 0.2607, 0.4913], ["Te", "2i", 0.3202, 0.9922, 0.3168], ["Cl", "2i", 0.1799, 0.482, 0.69], ["Cl", "2i", 0.3085, 0.7907, 0.9375]], "relaxed_in": "r²SCAN+rVV10", "starting_structure": "a calculated one, made by putting other elements into a structure from the Materials Project or the Crystallography Open Database and relaxing it with the learned potential PET-OMat"}, "values": {"r²SCAN_gap_without_the_coupling_eV": 1.18, "r²SCAN_gap_with_the_coupling_eV": 1.17, "valence_top_at": "near k = (0.07, 0.08, 0.23)", "conduction_bottom_at": "near k = (0.19, −0.26, 0.23)", "valence_spin_splitting_meV": 0, "valence_spin_splitting_coefficient_α_eV_Å": 0, "conduction_spin_splitting_meV": 0, "conduction_spin_splitting_coefficient_α_eV_Å": 0}, "ground_state": {"method": "r²SCAN+rVV10", "program": "dft", "energy_above_hull_meV_per_atom": 4, "magnetic_order": "none"}, "notes_on_the_results": {"notes": ["Without the coupling, neither edge is a threefold level that lies clear of the other bands, so no split-off energy is given.", "The remaining notes are on the crystal's structure and ground state.", "Learned potentials relaxed some other structures of this formula and put them higher, and DFT didn't calculate them, so one may still be lower."]}, "run_times": {"this_property": ["r²SCAN single point, 2 runs (8 atoms): 6 s (54 k-points) and 25 s (200 k-points) on 4 vCPUs.", "r²SCAN single point with band energies, 3 runs (8 atoms, 54 k-points): from 9 s (bands at 15 k-points) to 37 s (bands at 198 k-points) on 4 vCPUs, summing to 60 s.", "r²SCAN+SOC single point with band energies (8 atoms, 54 k-points, with a search for the band edges over many further k-points): 6 s on 16 vCPUs (AMD EPYC).", "Together these used 7.7 vCPU-minutes."]}}